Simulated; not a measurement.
{"property": "adsorption energy", "adsorbate": "BCl3", "adsorbate_name": "boron trichloride", "adsorbate_formula": "BCl3", "surface": "Mo(110), with half a layer of O in threefold hollows (2×1)", "series": ["Adsorption of chlorinating gases on Mo(110), with half a layer of O in threefold hollows (2×1), changing the gas", "Adsorption of BCl3 on metals with adsorbed O, changing the metal, with its usual cover of O", "Adsorption of BCl3 on the metals, nitrides and oxides that meet in selective deposition, changing the surface"], "definition": "The energy of the slab with one adsorbate, less those of the relaxed clean slab and the free adsorbate, so that a negative one means binding. It has no zero-point, thermal or spin–orbit term.", "method": "Plane-wave PAW DFT, with a dipole correction and Gaussian smearing of 0.2 eV, extrapolated to none. r²SCAN+rVV10 relaxed the slabs at a cutoff of 570 eV with a Γ-centred 3×3 mesh. rev-vdW-DF2 and vdW-DF2 each relaxed the lowest structure and its references again, with no search of its own (so a looser form may be lower in it) and with the slab scaled to its own lattice, at 510 eV (570 for vdW-DF2). The free adsorbate is in a box, at Γ with 0.01 eV of smearing. The DFT code's cutoffs are the middle of a smooth edge, and its single points have its search for lower electronic states. The slab's runs have no spin.", "slab": "The slab was cut from the bulk crystal, with 4 atomic layers. The lowest 2 are held at the bulk's places. Its cell has 64 Mo and 8 O, and one adsorbate on one side, which is 0.89 per nm².", "search": "The learned potential PET-MAD with D3 and another learned potential proposed poses from 208 starts and 48 further moves. DFT took a few steps in 12 trials, and went on to relax 7. The search was for the whole molecule, and didn't look for its reactions, whose products may lie much lower. Starts were put in contact, so a barrier may lie between the gas and a structure here.", "known_errors": "This sort of face wasn't checked against measurements. On others r²SCAN+rVV10 mostly bound small adsorbates too strongly, with mean errors of 23% for atoms, radicals and CO on bare metals, 31% for other molecules there and 41% on bare conducting compounds. Against the RPA on its own structures, on Cu, Ru, Mo and TiN, r²SCAN+rVV10 bound molecules more strongly by 0.42 eV on average (44%, in 38 cases), and atoms and radicals by 0.45 eV (12%, in 17). rev-vdW-DF2 did so by 21% and 13%. In 70 random cases, two searches that were at least as thorough as this one differed by over 0.05 eV in five (by up to 1.2 eV, or about 50%), and in a sixth only one of them found a minimum with the molecule whole. So a lower structure is missed in a few per cent or more. In 25 cases, 1.3 to 2 times the area moved the energy by 0.02 eV on average (1%), and 0.19 at most. On ten metallic faces two more held layers moved CO's and O's energies by 0.06 eV on average (2%), and by 0.13 at most.", "notes": ["The pattern of O is borrowed from W(110)."], "adsorption_energy_eV": {"r²SCAN+rVV10": -0.53, "rev-vdW-DF2": -0.42, "vdW-DF2": -0.42}, "agreement": "The 3 functionals agree on the sign. They span 0.11 eV, or 21% of r²SCAN+rVV10's value.", "lower_product_from_another_start": {"about": "So in r²SCAN+rVV10 the whole adsorbate is at best metastable. The barrier to this wasn't calculated and may be high, and other products may lie lower.", "binding": "It is split into BCl2 (bonded to the surface's Mo and O) and Cl (bonded to the surface's Mo). Within the adsorbate 1 B–Cl bond opened. Within the slab 1 Mo–O bond opened.", "energy_from_the_same_zero_eV": {"r²SCAN+rVV10": -2.28, "rev-vdW-DF2": -2.02, "vdW-DF2": -1.67}}, "log10_of_the_desorption_rate_per_s": {"about": "Only an estimate, which takes the binding energy for the barrier. Its prefactor of 1e16 per second is assumed, and could be off by two or three powers of ten. Each 0.1 eV of error in the energy is about another, and r²SCAN+rVV10 mostly binds too strongly, so the true rate is probably higher, and may lie outside the range. A reaction may come first.", "150 °C": {"r²SCAN+rVV10": 10, "range_over_the_functionals": [10, 11]}, "300 °C": {"r²SCAN+rVV10": 11, "range_over_the_functionals": [11, 12]}}, "in_r²SCAN+rVV10": {"geometry": {"about": "A bond here is a distance within 0.4 Å of the sum of two covalent radii, or 0.3 Å with H.", "binding": "No atom of it is within bonding distance of the surface, and it has no ordinary hydrogen bond.", "pair_that_comes_nearest_to_a_bond_ang": {"adsorbate Cl to surface Mo": 3.37}, "height_of_its_lowest_Cl_over_the_outermost_O_ang": 1.97, "its_most_changed_bonds_free_and_adsorbed_ang": {"B–Cl": [[1.739, 1.765], [1.739, 1.731], [1.739, 1.735]]}, "largest_move_in_the_slab_but_for_H_ang": {"O": 0.02}, "shortest_distance_to_its_periodic_images_ang": 8.3}, "parts_of_the_energy_eV": {"straining_the_slab": 0.01, "straining_the_adsorbate": 0.02, "joining_the_two_in_those_shapes": -0.56}, "rVV10's_term_within_the_whole_eV": -0.36, "bader_charges_e": {"net_on_the_adsorbate's_atoms": 0.0}, "dipole_of_the_free_adsorbate_debye": 0.0, "work_function_clean_and_covered_eV": [5.17, 4.96], "d_band_centre_of_the_clean_site_from_the_fermi_level_eV": {"Mo": -0.29}, "vibrations": {"about": "Harmonic and unscaled. The slab is fixed. Modes against the surface are rough, and those under 100 cm⁻¹ aren't listed.", "free_per_cm": [956, 953, 471, 455, 254, 254], "adsorbed_per_cm": [969, 894, 463, 409, 254, 250], "change_of_zero_point_energy_on_adsorption_eV": 0.01}, "other_relaxed_structures": [{"binding": "Its Cl is near enough to the surface's Mo for a long or partial bond.", "closest_bonds": ["adsorbate Cl (which had bonds to 1 B) to surface Mo (which had 1 O among its neighbours), 3.25 Å"], "energy_from_the_same_zero_eV": -0.53}], "structure": {"about": "In Å, from the slab's nearest atom, with z along the outward normal.", "cell_ang": [[10.891, 0.0, 0.0], [-3.63, 10.268, 0.0], [0.0, 0.0, 29.0]], "adsorbate": ["B 0.90 0.61 2.56", "Cl 1.84 1.98 1.96", "Cl -0.72 0.86 3.12", "Cl 1.68 -0.94 2.67"], "nearest_atoms_of_the_slab": ["O 0.00 0.00 0.00", "O 0.90 -2.57 -0.02", "Mo 0.52 1.64 -1.12", "O 4.54 2.58 -0.01", "Mo 3.12 1.74 -1.18", "O -0.92 2.57 -0.01", "Mo 1.43 -0.94 -1.13", "Mo 2.21 4.31 -1.20", "O 3.62 5.14 -0.01", "Mo -0.39 4.20 -1.12"]}}, "as_the_other_functionals_relaxed_it": {"rev-vdW-DF2": {"lattice_longer_by_percent": 0.1, "distance_from_its_Cl_to_Mo_ang": 3.49}, "vdW-DF2": {"lattice_longer_by_percent": 2.7, "distance_from_its_Cl_to_Mo_ang": 3.79}}, "orbital_levels_from_the_vacuum_eV": {"about": "An empty level within 1.2 eV of the vacuum is left out.", "r²SCAN+rVV10": {"free_adsorbate": {"highest_filled": -8.0, "lowest_empty": -2.4}}}, "runs_below": "They are those on the slab with its adsorbate, and any that ran out of memory. The references' had like inputs, and are left out with their warnings. The first steps were stopped after six on purpose, which the DFT code can call a failure.", "run_times": ["relaxations with a learned potential, and not DFT (76 atoms): 24 s on one shared H100.", "search for poses with the learned potential PET-MAD-S 1.6.0 and D3 (76 atoms): 706 s on 16 vCPUs (AMD EPYC).", "r²SCAN+rVV10 first steps from several poses in the DFT code, 4 runs (76 atoms): 958 to 2,180 s each on 8 vCPUs (AMD EPYC).", "r²SCAN+rVV10 relaxation, 7 runs (76 atoms): 192 to 2,948 s each on 8 vCPUs (AMD EPYC).", "r²SCAN+rVV10 forces at displaced structures, for vibrations, in the DFT code (76 atoms): 5,386 s on 8 vCPUs (AMD EPYC).", "r²SCAN+rVV10 single point, 4 runs (76 atoms): 177 to 428 s each on 16 vCPUs (AMD EPYC).", "run in the DFT code that needed more memory, 3 runs: 307 to 353 s each on 8 vCPUs (AMD EPYC, Intel Xeon).", "rev-vdW-DF2 relaxation, 2 runs (76 atoms): 629 to 741 s each on 8 vCPUs (AMD EPYC).", "rev-vdW-DF2 single point, 2 runs (76 atoms): 70 to 81 s each on 16 vCPUs (AMD EPYC).", "vdW-DF2 relaxation, 2 runs (76 atoms): 486 to 574 s each on 16 vCPUs (AMD EPYC).", "vdW-DF2 single point, 2 runs (76 atoms): 109 to 119 s each on 16 vCPUs (AMD EPYC)."]}